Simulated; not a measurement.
{"step": "CH3NH2* → CH2NH2* + H*", "face": "NiAl(110)", "about": "Part of a network of reactions for the thermal atomic layer deposition of NiAl on itself. The slab was cut from the crystal at rev-vdW-DF2's lattice (a = 2.881 Å), and is 6.2 Å thick, with its lowest 50% of atoms held and Al and Ni outermost. In rev-vdW-DF2 it had the lowest surface energy of 8 endings of 5 low-index faces that aren't polar, each in its smallest cell, at chemical potentials midway between those of the film's equilibria with its two neighbouring solids. In rev-vdW-DF2's tests of this slab with Cl, CO and an adatom, a finer k-mesh than the energies' moved an energy of adsorption by up to 0.02 eV (1.2%), a wider cell (where the site was the same) by 0.01 eV (1.1%), and more held layers by 0.04 eV (2.9%), where the percentages are of those energies' mean size.", "method": "Plane-wave PAW DFT in our DFT code. rev-vdW-DF2 made the structures and vibrations, from starts that learned potentials proposed, and r²SCAN+rVV10, optB88-vdW and RPBE are single points on those structures. optB88-vdW is close kin to rev-vdW-DF2, so their agreement shows little, and RPBE has no dispersion, so it binds large fragments too weakly. A star marks what is adsorbed. Each fragment is alone in its cell on a clean face, where a film that grows is crowded and rough. Energies are electronic, with no zero-point energy unless they say so. The slab is Al32Ni32, with its lowest 32 atoms held, in a cell of 0.94 nm² by 22.5 Å, with a dipole correction. Its k-mesh is 2×2 shifted for structures and 3×3 for energies, which are extrapolated from a Gaussian smearing of 0.2 eV. Each energy had a search for lower electronic states. rev-vdW-DF2's also tested for a magnet, and the other methods have spin only where it found one. Wavenumbers are with the slab held still, so by the reduced mass the stretch of a bond to one of its atoms is too low, by up to about half where that atom is much the lighter. Reactants and products are each at their lowest found, and apart, from runs that aren't among those timed here. Free molecules and solids were relaxed in rev-vdW-DF2 too, in cells and meshes of their own, and each method has one cutoff for them and the slab. Atoms count as bonded within 1.22 times the sum of their covalent radii plus 0.1 Å, and hollows of different stacking aren't told apart.", "search": "The learned potential PET-MAD began 18 scans and 40 guesses with the bonds half made, and refined the lowest, which it also tried at 24 other places. Another learned potential climbed from 32 copies of the lowest tops. DFT tried 2 of the lowest paths, and a lower one may exist. Moves between sites and conformers are taken to be faster than the step. One calculator jumped between all these structures, which is the likely cause of any warning on its trajectory's energy.", "known_errors": ["Against 15 barriers of small molecules on Ru, Rh, Ir and NiAl, derived from measurements (three are those of functionals that match molecular beams, one of them RPBE), the mean absolute error was 0.41 eV (46% of the mean size) in rev-vdW-DF2, 0.50 (55%) in r²SCAN+rVV10, 0.35 (39%) in optB88-vdW and 0.16 (18%) in RPBE. On average rev-vdW-DF2 put the 7 from the gas 0.56 eV (77%) too low, the 5 splittings on the surface 0.29 eV (31%) too low and the 3 recombinations 0.28 eV (22%) too high. In rev-vdW-DF2, 29 differences between them of over 0.2 eV (0.87 on average) were 58% off, and 86% had the right sign. So rev-vdW-DF2 missed our pass mark (0.2 eV and 25%, with differences under 50% off and 85% right in sign). RPBE met it. Trends between faces are barely tested. No measured case had a halogen, a precursor or a large ligand, or was on Mo or a silicide.", "A random 162 steps were searched again on PET-MAD alone, about three times as hard and from another seed. In rev-vdW-DF2 its top was over 0.1 eV lower (about 14% of a typical barrier) in 24, and that much higher in 11. Only 10 of the lower ones were converged saddles that lead to the products, and those were at most 0.5 eV lower.", "As a test of the program alone, VASP made r²SCAN+rVV10 single points on the same structures for 1099 steps of smaller fragments without spin. Its barriers differed from our DFT code's by a mean 0.004 eV (0.6% of their mean size), and by at most 0.03."], "outcome": "The top is a saddle that was converged on DFT's forces, with a negative curvature along its mode. DFT relaxations from its two sides gave the structures before and after it. Those could stop at 0.05 eV/Å, so either may be a shelf and no true minimum.", "top_above_the_reactants_eV": {"rev-vdW-DF2": 1.41, "r²SCAN+rVV10": 1.37, "optB88-vdW": 1.52, "RPBE": 1.64, "range": "0.27 eV, 18% of their mean size (0.15 eV without RPBE)"}, "top_above_the_free_molecule_eV": {"rev-vdW-DF2": 0.33, "r²SCAN+rVV10": 0.18, "optB88-vdW": 0.41, "RPBE": 1.11, "range": "0.93 eV, 183% of their mean size (0.23 eV without RPBE)", "signs": "agree"}, "reaction_energy_eV": {"rev-vdW-DF2": 0.62, "r²SCAN+rVV10": 0.49, "optB88-vdW": 0.71, "RPBE": 0.88, "range": "0.39 eV, 58% of their mean size (0.22 eV without RPBE)", "signs": "agree"}, "rates": {"about": "By transition-state theory, at kT/h over the highest in free energy of the top and the two sides, with no tunnelling, diffusion or count of equivalent paths. Where two fragments meet, a constant is per site, and is to be multiplied by both coverages. The adsorbate's atoms vibrate harmonically on a rigid slab, with imaginary modes and those under 50 cm⁻¹ raised to that, which understates the entropy of what is loosely bound.", "°C": [200, 300, 400], "forward": {"rev-vdW-DF2_zero_point_change_to_the_top_eV": -0.17, "rev-vdW-DF2_prefactor_over_the_top_at_300_°C_per_s": "1.1e+12", "log10_rate_constant_per_s": {"rev-vdW-DF2": [-1.2, 1.1, 2.8], "r²SCAN+rVV10": [-0.8, 1.5, 3.1], "optB88-vdW": [-2.4, 0.2, 2.0], "RPBE": [-3.6, -0.9, 1.1], "range": [2.8, 2.4, 2.0], "range_without_RPBE": [1.6, 1.3, 1.1]}}, "backward": {"rev-vdW-DF2_zero_point_change_to_the_top_eV": 0.0, "rev-vdW-DF2_prefactor_over_the_top_at_300_°C_per_s": "8.7e+12", "log10_rate_constant_per_s": {"rev-vdW-DF2": [4.5, 6.0, 7.1], "r²SCAN+rVV10": [3.5, 5.2, 6.4], "optB88-vdW": [4.3, 5.9, 7.0], "RPBE": [4.8, 6.3, 7.3], "range": [1.3, 1.1, 0.9], "range_without_RPBE": [1.0, 0.8, 0.7]}}, "from_the_gas": {"about": "Of an ideal gas that is trapped at every collision, and then either leaves or takes this step, on 15 sites a nm².", "collisions_per_site_and_s_at_10_Pa": [14000.0, 13000.0, 12000.0], "log10_chance_per_collision": {"rev-vdW-DF2": [-7.2, -6.6, -6.2], "r²SCAN+rVV10": [-5.6, -5.3, -5.0], "optB88-vdW": [-8.0, -7.3, -6.8], "RPBE": [-15.5, -13.5, -12.0], "range": [9.9, 8.2, 7.0], "range_without_RPBE": [2.4, 2.0, 1.8]}}}, "in_rev-vdW-DF2": {"apart": {"CH3NH2*": "N to 1 Al", "CH2NH2*": "C to 1 Ni; N to 1 Al", "H*": "H to 1 Al and 2 Ni"}, "along_the_path": {"before": {"eV_against_the_top_on_the_structures_mesh": -1.38, "parting_C1–H2_Å": 1.1, "bonded": "N to 1 Al"}, "top": {"eV_against_the_top_on_the_structures_mesh": 0.0, "parting_C1–H2_Å": 1.54, "bonded": "C to 1 Ni; H to 1 Ni; N to 1 Al"}, "after": {"eV_against_the_top_on_the_structures_mesh": -0.67, "parting_C1–H2_Å": 2.53, "bonded": "C to 1 Al and 1 Ni; H to 1 Al and 2 Ni; N to 1 Al"}}, "at_the_top": {"bonds_to_the_slab_Å": {"C1–Ni(s)": [2.19], "H2–Ni(s)": [1.56], "N5–Al(s)": [2.07]}, "own_bonds_Å": {"C1–H3": 1.09, "C1–H4": 1.1, "C1–N5": 1.49, "N5–H6": 1.03, "N5–H7": 1.03}, "bader_charge_e": -0.4, "bader_charges_e": {"C1": 0.11, "H2": -0.15, "H3": 0.05, "H4": 0.03, "N5": -1.19, "H6": 0.38, "H7": 0.38}, "work_function_eV": {"clean": 4.89, "with_it": 3.83}, "d_band_centre_of_the_bonded_atoms_when_clean_eV": -1.53, "largest_move_of_a_slab_atom_Å": 0.19, "wavenumbers_cm-1": "1027i 99 136 169 308 408 521 678 753 925 979 1023 1114 1258 1412 1545 1633 2979 3054 3324 3407", "structure_Å": "C1 0.00 0.00 2.10; H2 1.05 0.23 0.99; H3 -0.77 -0.73 2.35; H4 0.82 -0.10 2.82; N5 -0.56 1.38 2.10; H6 0.08 2.05 2.54; H7 -1.47 1.43 2.57; Ni(s) 0.18 -0.62 0.01; Al(s) -0.74 1.84 0.08"}}, "notes": ["No barrier was sought between the gas and its adsorbed state."], "run_times": ["a search for a fragment's poses with the learned potential PET-MAD (71 atoms): 116 s on 16 vCPUs (AMD EPYC).", "a search for a step's saddles with the learned potential PET-MAD (71 atoms): 664 s on 16 vCPUs (AMD EPYC).", "rev-vdW-DF2 search for a saddle and its ends in our DFT code, with the learned potential PET-MAD choosing the steps (71 atoms): 299 s on 16 vCPUs (AMD EPYC).", "rev-vdW-DF2 relaxation of a slab in our DFT code (64 atoms): 23 s on 16 vCPUs (AMD EPYC).", "rev-vdW-DF2 single point on a slab in our DFT code, with a search for lower electronic states, 3 runs (64 to 71 atoms): 11 to 148 s each on 16 vCPUs (AMD EPYC).", "r²SCAN+rVV10 single point on a slab in our DFT code, with a search for lower electronic states, 2 runs (64 to 71 atoms): 71 to 81 s each on 16 vCPUs (AMD EPYC).", "optB88-vdW single point on a slab in our DFT code, with a search for lower electronic states, 2 runs (64 to 71 atoms): 18 to 28 s each on 16 vCPUs (AMD EPYC).", "RPBE single point on a slab in our DFT code, with a search for lower electronic states, 2 runs (64 to 71 atoms): 17 to 21 s each on 16 vCPUs (AMD EPYC).", "searches for saddles and their ends with a learned potential, and not DFT (71 atoms): 20 s on one shared H100.", "rev-vdW-DF2 force constants of an adsorbate by finite differences in our DFT code, 2 runs (71 atoms): 187 to 236 s each on 16 vCPUs (AMD EPYC)."]}